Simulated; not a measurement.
{"material": "amorphous Ta₀.₇Zr₀.₃O₂.₃₅ on Ge", "family": "amorphous insulators on silicon, germanium and other cubic channels", "design": {"channel": "Ge", "host": "Ta", "guest": "Zr", "share": 0.3, "nitrogen": 0}, "what": "one periodic stack of amorphous Ta₀.₇Zr₀.₃O₂.₃₅ and Ge(001), with two interfaces", "formula": "Ta26Zr11Ge88O103", "method": "A stack is periodic, with two abrupt interfaces on Ge(001), and has no native oxide, interlayer, hydrogen or fixed charge. The insulator has just enough extra anions to take the electrons of the faces' cut bonds. The insulator was melted and quenched between the faces by the learned potential PET-MAD, with every mass set to 25 u, under restraints that keep the channel whole, its back bonds free of anions, the anions apart and the film unpolarised. Then r²SCAN relaxed it for up to about eight steps at one k-point, with the channel's inner planes held, and lined up the two sides by the potentials at their atoms. The insulator's edges are medians over 6 cells of the glass alone, which PET-MAD quenched and r²SCAN relaxed. They are from PBE0 with 1/ε∞ of exact exchange, in one snapshot of PET-MAD's zero-point and 300 K vibrations. The channel's edges are HSE06's at r²SCAN's lattice, with the valence edge raised as spin–orbit coupling raises r²SCAN's. The code is our DFT code, but for the channel's lattice and spin–orbit shift and the glass's ε∞, which are VASP's.", "check_against_measurements": {"summary": "This method failed its check, against internal photoemission from one group on 12 channels and photoemission from seven groups on silicon. Between channels, a change in the insulator's conduction edge over the channel's valence edge was 0.68 eV off (root mean square), where 0.5 was allowed and predicting no change gives 0.70. A change of insulator was 0.69 eV off for electrons, against 0.64, and 0.87 for holes, against 0.92. Without silica, both were about twice as far off as predicting no change. Against internal photoemission, the conduction edges of insulators other than silica lay 0.5 eV too low on silicon, on average, and 0.5 eV too high on germanium. Barriers for holes were 0.7 eV too high on average, and Al₂O₃'s and HfO₂'s on silicon 0.9 to 2.3 eV too high. Nine of the alloy channels weren't compared, SiGe among them. The channel's gap, which the barrier for electrons subtracts, is unchecked, as are the density, the permittivity and the bonds.", "properties": {}}, "caveats": ["The potential feels no long-range field, and it sets where the ions near the interface end up, and so the interface's dipole. Melting eight pairs again in r²SCAN moved their mean barriers by up to 0.7 eV, and the standard errors leave that out.", "A stack has a gap if r²SCAN gives it over 0.3 eV at its one k-point. The others are averaged in, and the mean is unsound if they are the majority.", "By our own rule, a cell is partly crystallised if its cations' strongest Bragg peak is over half a perfect crystal's. Glassy ones have 0.15 to 0.4 of it, and some lie between.", "The hybrid's gaps of these glasses can miss those of real films by about 2 eV either way. Silica's is 9.9 eV against a measured 8.9 (Afanas'ev and Stesmans, 2000)."], "this_stack": {"electron_barrier_ev": 1.714, "hole_barrier_ev": 3.213, "r2scan_gap_at_one_k_point_ev": 0.915}, "mean_of_all_stacks": {"electron_barrier_ev": 1.791, "hole_barrier_ev": 3.133, "percent_with_a_gap": 90.0}, "partly_crystallised": false, "strongest_bragg_peak_of_the_cations": 0.201, "mean_atom_of_the_channel_faces": {"bonds_to_insulator_anions": 2.062, "bonds_to_insulator_cations": 0.0, "bonds_along_the_face": 0.0, "share_with_under_four_bonds": 0.0}, "largest_force_left_ev_angstrom": 0.1, "quench_ps": 13.8, "structure_from_learned_potential": {"lattice_angstrom": [[11.361, 0.0, 0.0], [0.0, 11.361, 0.0], [0.0, 0.0, 33.593]], "sites_fractional": [["Ge", 0.9808, 0.9734, 0.4292], ["Ge", 0.2568, 0.2683, 0.4224], ["Ge", 0.9683, 0.4795, 0.4135], ["Ge", 0.2777, 0.7743, 0.4266], ["Ge", 0.4693, 0.9983, 0.4292], ["Ge", 0.7714, 0.2732, 0.4204], ["Ge", 0.4942, 0.4641, 0.4238], ["Ge", 0.7711, 0.7518, 0.4299], ["Ge", 0.1257, 0.3778, 0.3782], ["Ge", 0.3622, 0.1192, 0.3807], ["Ge", 0.1248, 0.8733, 0.3842], ["Ge", 0.3827, 0.6223, 0.3861], ["Ge", 0.629, 0.3712, 0.3763], ["Ge", 0.8795, 0.1203, 0.3843], ["Ge", 0.6239, 0.8784, 0.3904], ["Ge", 0.8621, 0.629, 0.3774], ["Ge", 0.0007, 0.2451, 0.3392], ["Ge", 0.2429, 0.9954, 0.3386], ["Ge", 0.0012, 0.7496, 0.3395], ["Ge", 0.2543, 0.5061, 0.3395], ["Ge", 0.4954, 0.2439, 0.3387], ["Ge", 0.7477, 0.9978, 0.3423], ["Ge", 0.5054, 0.7521, 0.3428], ["Ge", 0.7464, 0.5003, 0.3358], ["Ge", 0.125, 0.125, 0.2959], ["Ge", 0.375, 0.375, 0.2959], ["Ge", 0.125, 0.625, 0.2959], ["Ge", 0.375, 0.875, 0.2959], ["Ge", 0.625, 0.125, 0.2959], ["Ge", 0.875, 0.375, 0.2959], ["Ge", 0.625, 0.625, 0.2959], ["Ge", 0.875, 0.875, 0.2959], ["Ge", 0.0, 0.0, 0.2536], ["Ge", 0.25, 0.25, 0.2536], ["Ge", 0.0, 0.5, 0.2536], ["Ge", 0.25, 0.75, 0.2536], ["Ge", 0.5, 0.0, 0.2536], ["Ge", 0.75, 0.25, 0.2536], ["Ge", 0.5, 0.5, 0.2536], ["Ge", 0.75, 0.75, 0.2536], ["Ge", 0.125, 0.375, 0.2114], ["Ge", 0.375, 0.125, 0.2114], ["Ge", 0.125, 0.875, 0.2114], ["Ge", 0.375, 0.625, 0.2114], ["Ge", 0.625, 0.375, 0.2114], ["Ge", 0.875, 0.125, 0.2114], ["Ge", 0.625, 0.875, 0.2114], ["Ge", 0.875, 0.625, 0.2114], ["Ge", 0.0, 0.25, 0.1691], ["Ge", 0.25, 0.0, 0.1691], ["Ge", 0.0, 0.75, 0.1691], ["Ge", 0.25, 0.5, 0.1691], ["Ge", 0.5, 0.25, 0.1691], ["Ge", 0.75, 0.0, 0.1691], ["Ge", 0.5, 0.75, 0.1691], ["Ge", 0.75, 0.5, 0.1691], ["Ge", 0.125, 0.125, 0.1268], ["Ge", 0.375, 0.375, 0.1268], ["Ge", 0.125, 0.625, 0.1268], ["Ge", 0.375, 0.875, 0.1268], ["Ge", 0.625, 0.125, 0.1268], ["Ge", 0.875, 0.375, 0.1268], ["Ge", 0.625, 0.625, 0.1268], ["Ge", 0.875, 0.875, 0.1268], ["Ge", 0.0022, 0.9978, 0.0832], ["Ge", 0.2477, 0.2524, 0.0832], ["Ge", 0.003, 0.4958, 0.0853], ["Ge", 0.2525, 0.7499, 0.0821], ["Ge", 0.4996, 0.9979, 0.0855], ["Ge", 0.7527, 0.2507, 0.0855], ["Ge", 0.4974, 0.5036, 0.0836], ["Ge", 0.7513, 0.7496, 0.0843], ["Ge", 0.1239, 0.3776, 0.0396], ["Ge", 0.3724, 0.1206, 0.0443], ["Ge", 0.1271, 0.8755, 0.0394], ["Ge", 0.3783, 0.6252, 0.0377], ["Ge", 0.6309, 0.3811, 0.0458], ["Ge", 0.8763, 0.1268, 0.0432], ["Ge", 0.6241, 0.8745, 0.0435], ["Ge", 0.882, 0.624, 0.0459], ["Ge", 0.0155, 0.2302, 0.999], ["Ge", 0.2565, 0.0009, 0.9977], ["Ge", 0.0153, 0.7283, 0.0015], ["Ge", 0.2286, 0.5213, 0.9966], ["Ge", 0.5187, 0.2362, 0.0093], ["Ge", 0.7277, 0.023, 0.0045], ["Ge", 0.4929, 0.7704, 0.9964], ["Ge", 0.764, 0.4972, 0.0044], ["O", 0.766, 0.5077, 0.905], ["Ta", 0.8382, 0.7869, 0.6471], ["O", 0.283, 0.2809, 0.7453], ["O", 0.0253, 0.9982, 0.4785], ["O", 0.7853, 0.4782, 0.6412], ["O", 0.2658, 0.3297, 0.5809], ["Ta", 0.5151, 0.7934, 0.6571], ["Zr", 0.5381, 0.2643, 0.4856], ["O", 0.2132, 0.29, 0.6611], ["O", 0.9358, 0.7611, 0.9597], ["O", 0.7917, 0.0073, 0.8793], ["O", 0.3546, 0.3321, 0.8175], ["O", 0.2251, 0.8608, 0.6393], ["O", 0.6185, 0.6534, 0.547], ["O", 0.9888, 0.2242, 0.946], ["O", 0.2654, 0.4696, 0.9494], ["Ta", 0.2065, 0.3227, 0.5241], ["O", 0.5145, 0.5499, 0.9054], ["O", 0.5298, 0.0342, 0.9165], ["Ta", 0.9455, 0.5046, 0.7823], ["O", 0.6677, 0.9144, 0.8077], ["Ta", 0.5345, 0.1299, 0.6518], ["O", 0.7746, 0.9663, 0.9605], ["O", 0.6378, 0.2737, 0.6594], ["Zr", 0.4153, 0.9034, 0.9198], ["O", 0.7217, 0.2486, 0.9212], ["O", 0.8364, 0.7161, 0.8137], ["O", 0.7518, 0.7591, 0.9062], ["O", 0.6649, 0.4757, 0.7107], ["O", 0.8579, 0.5136, 0.5519], ["O", 0.4667, 0.7672, 0.6047], ["O", 0.5342, 0.7653, 0.9452], ["O", 0.9755, 0.7074, 0.6652], ["O", 0.382, 0.8815, 0.9832], ["O", 0.0084, 0.5816, 0.8266], ["Ta", 0.104, 0.6235, 0.4973], ["O", 0.5976, 0.4495, 0.5971], ["Ta", 0.5233, 0.6088, 0.5884], ["O", 0.8538, 0.4005, 0.9777], ["O", 0.3092, 0.9381, 0.7886], ["O", 0.0973, 0.225, 0.5478], ["Ta", 0.7511, 0.0475, 0.8299], ["O", 0.0115, 0.833, 0.7764], ["Ta", 0.6214, 0.4372, 0.6573], ["O", 0.8994, 0.9338, 0.6319], ["O", 0.6756, 0.8093, 0.6634], ["O", 0.1961, 0.0817, 0.62], ["O", 0.8976, 0.2973, 0.8615], ["O", 0.4788, 0.2803, 0.9602], ["Ta", 0.0056, 0.7554, 0.8251], ["O", 0.0007, 0.7223, 0.5229], ["O", 0.851, 0.8285, 0.7118], ["O", 0.4837, 0.0965, 0.4685], ["O", 0.2214, 0.7133, 0.4735], ["O", 0.0395, 0.4417, 0.9126], ["Zr", 0.318, 0.6147, 0.741], ["O", 0.6964, 0.2227, 0.4615], ["O", 0.8111, 0.7163, 0.5991], ["Ta", 0.8618, 0.4185, 0.5966], ["Ta", 0.333, 0.3402, 0.6914], ["Ta", 0.117, 0.1064, 0.9267], ["O", 0.4456, 0.1442, 0.7916], ["O", 0.2794, 0.0402, 0.7184], ["O", 0.9636, 0.8443, 0.867], ["Ta", 0.6813, 0.7477, 0.8115], ["O", 0.6304, 0.6619, 0.7692], ["O", 0.4604, 0.5106, 0.7476], ["Zr", 0.9572, 0.9223, 0.528], ["Zr", 0.129, 0.2457, 0.6097], ["O", 0.8855, 0.8537, 0.4418], ["Ta", 0.4421, 0.5835, 0.8568], ["Ta", 0.5143, 0.2793, 0.8198], ["O", 0.4494, 0.4068, 0.6567], ["O", 0.1414, 0.3468, 0.8453], ["O", 0.3727, 0.3038, 0.5177], ["O", 0.4429, 0.1989, 0.6926], ["Ta", 0.3006, 0.098, 0.7695], ["O", 0.0141, 0.3896, 0.6105], ["Zr", 0.0085, 0.2089, 0.8301], ["O", 0.807, 0.2623, 0.5924], ["Ta", 0.8343, 0.1021, 0.6071], ["Zr", 0.8695, 0.3642, 0.9163], ["Zr", 0.7881, 0.6775, 0.5333], ["O", 0.0759, 0.9139, 0.6908], ["Ta", 0.6155, 0.4849, 0.7637], ["O", 0.3003, 0.5113, 0.8691], ["O", 0.8655, 0.0517, 0.557], ["O", 0.6203, 0.1302, 0.9877], ["O", 0.5022, 0.272, 0.8781], ["O", 0.3347, 0.9553, 0.8687], ["O", 0.2187, 0.5188, 0.7812], ["O", 0.0263, 0.3572, 0.7794], ["O", 0.2722, 0.4946, 0.7029], ["O", 0.5807, 0.2745, 0.541], ["O", 0.5598, 0.4423, 0.4699], ["O", 0.6464, 0.1693, 0.8334], ["O", 0.1566, 0.4861, 0.5232], ["O", 0.8871, 0.0977, 0.8047], ["O", 0.3946, 0.6929, 0.8065], ["Ta", 0.0928, 0.96, 0.6283], ["O", 0.0656, 0.9128, 0.5761], ["O", 0.7606, 0.6678, 0.4731], ["O", 0.1713, 0.7644, 0.8378], ["O", 0.6761, 0.5946, 0.9748], ["O", 0.688, 0.0662, 0.6317], ["O", 0.4016, 0.5234, 0.5684], ["O", 0.1695, 0.1634, 0.7951], ["O", 0.1908, 0.7449, 0.7289], ["O", 0.2644, 0.0128, 0.9429], ["O", 0.6071, 0.6804, 0.8546], ["O", 0.8788, 0.3763, 0.4383], ["O", 0.975, 0.6108, 0.7422], ["Zr", 0.2612, 0.877, 0.696], ["O", 0.4587, 0.1856, 0.6086], ["O", 0.4818, 0.9608, 0.6617], ["Ta", 0.663, 0.6288, 0.9189], ["O", 0.0754, 0.1096, 0.8728], ["O", 0.9853, 0.1323, 0.6297], ["Ta", 0.3177, 0.8286, 0.8328], ["O", 0.5593, 0.6136, 0.6477], ["O", 0.3939, 0.3402, 0.4335], ["O", 0.218, 0.2529, 0.9162], ["O", 0.3975, 0.7508, 0.8794], ["O", 0.0268, 0.562, 0.455], ["O", 0.1293, 0.6348, 0.9839], ["Ta", 0.0004, 0.7783, 0.719], ["Ta", 0.1931, 0.4074, 0.9015], ["Ta", 0.5697, 0.1974, 0.9218], ["O", 0.0227, 0.9791, 0.9373], ["O", 0.8055, 0.8478, 0.5279], ["O", 0.3758, 0.88, 0.4467], ["Ta", 0.2107, 0.3608, 0.7929], ["O", 0.786, 0.4805, 0.7855], ["O", 0.5332, 0.4695, 0.8242], ["O", 0.4064, 0.753, 0.6996], ["Zr", 0.4534, 0.3404, 0.5744], ["Zr", 0.8754, 0.8826, 0.9214], ["O", 0.6039, 0.3203, 0.7739], ["O", 0.1867, 0.2699, 0.4698], ["O", 0.14, 0.1299, 0.9899]]}, "structure_after_r2scan": {"lattice_angstrom": [[11.361, 0.0, 0.0], [0.0, 11.361, 0.0], [0.0, 0.0, 33.593]], "sites_fractional": [["Ge", 0.9809, 0.9696, 0.4266], ["Ge", 0.2587, 0.2667, 0.42], ["Ge", 0.9673, 0.4774, 0.412], ["Ge", 0.2789, 0.7729, 0.4238], ["Ge", 0.4689, 0.9963, 0.4269], ["Ge", 0.771, 0.2702, 0.4183], ["Ge", 0.4948, 0.4623, 0.422], ["Ge", 0.7699, 0.7504, 0.4268], ["Ge", 0.1261, 0.3776, 0.3777], ["Ge", 0.3627, 0.117, 0.3794], ["Ge", 0.1254, 0.8709, 0.383], ["Ge", 0.3835, 0.6211, 0.3853], ["Ge", 0.6287, 0.37, 0.3753], ["Ge", 0.8797, 0.1184, 0.3834], ["Ge", 0.6235, 0.878, 0.3895], ["Ge", 0.8625, 0.6264, 0.3761], ["Ge", 0.0004, 0.2447, 0.3385], ["Ge", 0.2426, 0.9945, 0.3372], ["Ge", 0.0007, 0.7484, 0.3383], ["Ge", 0.2541, 0.5055, 0.3386], ["Ge", 0.4947, 0.2435, 0.3377], ["Ge", 0.7479, 0.9971, 0.3411], ["Ge", 0.5053, 0.752, 0.3417], ["Ge", 0.7458, 0.4988, 0.3348], ["Ge", 0.125, 0.125, 0.2959], ["Ge", 0.375, 0.375, 0.2959], ["Ge", 0.125, 0.625, 0.2959], ["Ge", 0.375, 0.875, 0.2959], ["Ge", 0.625, 0.125, 0.2959], ["Ge", 0.875, 0.375, 0.2959], ["Ge", 0.625, 0.625, 0.2959], ["Ge", 0.875, 0.875, 0.2959], ["Ge", 0.0, 0.0, 0.2536], ["Ge", 0.25, 0.25, 0.2536], ["Ge", 0.0, 0.5, 0.2536], ["Ge", 0.25, 0.75, 0.2536], ["Ge", 0.5, 0.0, 0.2536], ["Ge", 0.75, 0.25, 0.2536], ["Ge", 0.5, 0.5, 0.2536], ["Ge", 0.75, 0.75, 0.2536], ["Ge", 0.125, 0.375, 0.2114], ["Ge", 0.375, 0.125, 0.2114], ["Ge", 0.125, 0.875, 0.2114], ["Ge", 0.375, 0.625, 0.2114], ["Ge", 0.625, 0.375, 0.2114], ["Ge", 0.875, 0.125, 0.2114], ["Ge", 0.625, 0.875, 0.2114], ["Ge", 0.875, 0.625, 0.2114], ["Ge", 0.0, 0.25, 0.1691], ["Ge", 0.25, 0.0, 0.1691], ["Ge", 0.0, 0.75, 0.1691], ["Ge", 0.25, 0.5, 0.1691], ["Ge", 0.5, 0.25, 0.1691], ["Ge", 0.75, 0.0, 0.1691], ["Ge", 0.5, 0.75, 0.1691], ["Ge", 0.75, 0.5, 0.1691], ["Ge", 0.125, 0.125, 0.1268], ["Ge", 0.375, 0.375, 0.1268], ["Ge", 0.125, 0.625, 0.1268], ["Ge", 0.375, 0.875, 0.1268], ["Ge", 0.625, 0.125, 0.1268], ["Ge", 0.875, 0.375, 0.1268], ["Ge", 0.625, 0.625, 0.1268], ["Ge", 0.875, 0.875, 0.1268], ["Ge", 0.0006, 0.9998, 0.0834], ["Ge", 0.2461, 0.2541, 0.0834], ["Ge", 0.001, 0.4987, 0.0852], ["Ge", 0.2511, 0.7515, 0.082], ["Ge", 0.4982, 0.9993, 0.0854], ["Ge", 0.7509, 0.2525, 0.0856], ["Ge", 0.4968, 0.5044, 0.0838], ["Ge", 0.7497, 0.7515, 0.0847], ["Ge", 0.123, 0.3813, 0.0392], ["Ge", 0.3718, 0.1238, 0.0438], ["Ge", 0.1248, 0.8779, 0.039], ["Ge", 0.3782, 0.6273, 0.0373], ["Ge", 0.6298, 0.3831, 0.0448], ["Ge", 0.8742, 0.1294, 0.0428], ["Ge", 0.6236, 0.8769, 0.0428], ["Ge", 0.8807, 0.6286, 0.0452], ["Ge", 0.0145, 0.2335, 0.9999], ["Ge", 0.2537, 0.0054, 0.9983], ["Ge", 0.0142, 0.7317, 0.0003], ["Ge", 0.2273, 0.5258, 0.9967], ["Ge", 0.5184, 0.2375, 0.0089], ["Ge", 0.7261, 0.0258, 0.0044], ["Ge", 0.4894, 0.7757, 0.997], ["Ge", 0.7623, 0.5016, 0.0045], ["O", 0.7652, 0.5138, 0.9047], ["Ta", 0.841, 0.7843, 0.6447], ["O", 0.2791, 0.2834, 0.744], ["O", 0.0231, 0.9938, 0.4765], ["O", 0.7856, 0.4761, 0.6398], ["O", 0.2666, 0.3268, 0.5788], ["Ta", 0.5165, 0.7893, 0.6547], ["Zr", 0.5393, 0.2612, 0.4831], ["O", 0.2138, 0.2892, 0.6591], ["O", 0.9379, 0.763, 0.9574], ["O", 0.7858, 0.0135, 0.8797], ["O", 0.3526, 0.3406, 0.8157], ["O", 0.2282, 0.8616, 0.637], ["O", 0.6221, 0.648, 0.5452], ["O", 0.987, 0.2287, 0.9469], ["O", 0.2632, 0.4751, 0.9489], ["Ta", 0.2075, 0.3209, 0.5216], ["O", 0.514, 0.5546, 0.905], ["O", 0.5236, 0.0401, 0.9153], ["Ta", 0.9452, 0.5107, 0.7807], ["O", 0.6597, 0.9213, 0.8073], ["Ta", 0.5357, 0.1273, 0.6508], ["O", 0.7746, 0.9696, 0.9603], ["O", 0.6378, 0.2715, 0.6596], ["Zr", 0.4114, 0.9071, 0.9205], ["O", 0.7182, 0.2558, 0.9203], ["O", 0.8303, 0.7296, 0.8094], ["O", 0.7492, 0.7657, 0.9057], ["O", 0.6624, 0.4772, 0.7095], ["O", 0.8569, 0.5091, 0.5496], ["O", 0.468, 0.7628, 0.6024], ["O", 0.5304, 0.7692, 0.9455], ["O", 0.9799, 0.7092, 0.6632], ["O", 0.3779, 0.8851, 0.983], ["O", 0.9992, 0.5903, 0.8256], ["Ta", 0.1046, 0.622, 0.4948], ["O", 0.5976, 0.4447, 0.5959], ["Ta", 0.5247, 0.6044, 0.586], ["O", 0.8519, 0.4074, 0.9767], ["O", 0.3093, 0.9434, 0.7895], ["O", 0.0962, 0.2258, 0.5458], ["Ta", 0.7455, 0.0524, 0.8301], ["O", 0.0134, 0.8403, 0.7737], ["Ta", 0.6225, 0.435, 0.6561], ["O", 0.9016, 0.9312, 0.6291], ["O", 0.6774, 0.8049, 0.6612], ["O", 0.1977, 0.0817, 0.6163], ["O", 0.8948, 0.305, 0.8607], ["O", 0.4767, 0.2823, 0.96], ["Ta", 0.9995, 0.7642, 0.8228], ["O", 0.0014, 0.7209, 0.5209], ["O", 0.8547, 0.8331, 0.7088], ["O", 0.4835, 0.0951, 0.4661], ["O", 0.2204, 0.7097, 0.4698], ["O", 0.0382, 0.4462, 0.9119], ["Zr", 0.3138, 0.6139, 0.7385], ["O", 0.697, 0.2198, 0.4597], ["O", 0.8159, 0.7139, 0.5967], ["Ta", 0.8609, 0.4161, 0.5948], ["Ta", 0.332, 0.3397, 0.69], ["Ta", 0.1144, 0.112, 0.927], ["O", 0.4427, 0.1521, 0.7908], ["O", 0.2805, 0.0409, 0.7183], ["O", 0.9568, 0.8546, 0.8641], ["Ta", 0.674, 0.7545, 0.8099], ["O", 0.6239, 0.667, 0.7676], ["O", 0.4573, 0.5117, 0.7461], ["Zr", 0.9575, 0.9181, 0.5258], ["Zr", 0.1293, 0.2455, 0.6071], ["O", 0.8857, 0.8499, 0.4385], ["Ta", 0.4408, 0.5899, 0.8567], ["Ta", 0.5125, 0.2871, 0.8196], ["O", 0.45, 0.4056, 0.6559], ["O", 0.1399, 0.351, 0.8447], ["O", 0.3738, 0.2986, 0.5161], ["O", 0.4411, 0.1978, 0.6909], ["Ta", 0.2985, 0.1019, 0.7694], ["O", 0.0133, 0.3885, 0.6089], ["Zr", 0.0043, 0.2139, 0.83], ["O", 0.808, 0.2594, 0.5911], ["Ta", 0.8354, 0.0986, 0.6054], ["Zr", 0.8671, 0.3702, 0.9161], ["Zr", 0.7902, 0.674, 0.5298], ["O", 0.08, 0.9165, 0.6883], ["Ta", 0.6132, 0.4896, 0.7628], ["O", 0.2998, 0.5155, 0.8685], ["O", 0.8646, 0.0475, 0.5554], ["O", 0.6184, 0.1314, 0.9869], ["O", 0.4963, 0.2803, 0.8778], ["O", 0.3239, 0.9553, 0.8702], ["O", 0.2113, 0.5218, 0.7787], ["O", 0.0229, 0.3609, 0.7791], ["O", 0.2695, 0.4955, 0.7001], ["O", 0.5817, 0.2716, 0.539], ["O", 0.5579, 0.44, 0.4686], ["O", 0.6415, 0.1754, 0.8342], ["O", 0.1608, 0.4843, 0.52], ["O", 0.8815, 0.103, 0.8049], ["O", 0.3936, 0.6976, 0.8068], ["Ta", 0.0951, 0.9597, 0.6254], ["O", 0.0685, 0.91, 0.5737], ["O", 0.7584, 0.6665, 0.4702], ["O", 0.1656, 0.768, 0.8362], ["O", 0.6759, 0.5997, 0.9745], ["O", 0.6892, 0.0644, 0.6305], ["O", 0.4045, 0.5185, 0.5655], ["O", 0.1671, 0.1679, 0.7948], ["O", 0.1927, 0.749, 0.7263], ["O", 0.2612, 0.0184, 0.9435], ["O", 0.6087, 0.6831, 0.8539], ["O", 0.8772, 0.3743, 0.4362], ["O", 0.978, 0.6153, 0.7403], ["Zr", 0.2658, 0.8804, 0.6937], ["O", 0.462, 0.1806, 0.6071], ["O", 0.4816, 0.9576, 0.6602], ["Ta", 0.6619, 0.6344, 0.9189], ["O", 0.0717, 0.1169, 0.873], ["O", 0.9871, 0.1293, 0.6278], ["Ta", 0.3127, 0.8315, 0.8329], ["O", 0.56, 0.6104, 0.6455], ["O", 0.3963, 0.3369, 0.431], ["O", 0.2156, 0.258, 0.916], ["O", 0.3957, 0.7536, 0.8791], ["O", 0.0216, 0.5599, 0.4541], ["O", 0.1298, 0.6398, 0.9834], ["Ta", 0.0031, 0.7822, 0.7171], ["Ta", 0.1918, 0.4121, 0.9013], ["Ta", 0.5665, 0.2026, 0.9208], ["O", 0.0211, 0.9834, 0.9366], ["O", 0.8056, 0.8442, 0.5251], ["O", 0.3737, 0.8799, 0.4442], ["Ta", 0.2074, 0.3638, 0.7919], ["O", 0.7852, 0.4901, 0.7829], ["O", 0.5318, 0.4747, 0.8232], ["O", 0.4063, 0.7508, 0.6969], ["Zr", 0.4543, 0.3349, 0.5721], ["Zr", 0.8735, 0.8881, 0.9207], ["O", 0.6048, 0.3252, 0.7739], ["O", 0.1886, 0.2678, 0.4676], ["O", 0.1381, 0.1337, 0.9902]]}, "definitions": "The barrier for holes is the channel's valence edge less the insulator's, and that for electrons is the insulator's conduction edge less the channel's. By our own rule, the glass's valence edge passes over one filled level for every 20 anions, which in oxides usually puts it 0.2 to 0.7 eV under the highest, and with nitrogen can put it further. Its conduction edge passes over up to as many empty levels that are spread over fewer than ten atoms.", "run_times": ["r²SCAN and HSE06 on the channel's crystal in our DFT code (8 atoms): 44 s on 16 vCPUs (Intel Xeon).", "melt, quench and vibrations of the glass with PET-MAD, 6 runs (97 atoms): 1,960 to 2,048 s each on 4 vCPUs (AMD EPYC).", "r²SCAN relaxation of the glass in our DFT code, 6 runs (97 atoms): 258 to 1,275 s each on 16 vCPUs (AMD EPYC, Intel Xeon).", "levels of the glass in our DFT code, once with HSE06 and twice with dielectric-dependent PBE0, 6 runs (97 atoms): 197 to 772 s each on 16 vCPUs (AMD EPYC, Intel Xeon).", "melt and quench of the insulator on the channel with PET-MAD, 10 runs (228 atoms): 1,030 to 2,503 s each on 16 vCPUs (AMD EPYC).", "r²SCAN relaxation of the stack in our DFT code, 10 runs (228 atoms): 184 to 448 s each on 16 vCPUs (AMD EPYC, Intel Xeon)."]}